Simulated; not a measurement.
{"property": "binding energies and charge levels of a defect pair", "host": "wurtzite AlN", "formula": "AlN", "space_group": "P6_3mc", "defect": "an interstitial H next to an interstitial N", "symbol": "H_i–N_i", "method": "The defects' values and the gaps are calculated by DFT, and not measured. The main ones are the hybrid HSE06's, with PBE0's and r²SCAN's beside them where those were obtained. The program is the DFT code, a plane-wave PAW code, at 420 eV, with one mean-value k-point in each supercell. In every functional the cell is held at r²SCAN's lattice, and the host's sites and the distances between them are r²SCAN's. At each charge r²SCAN relaxed many starts in the small cell (sites, bonds made or broken, spins and random moves), and the best of those in the main cell. HSE06 then relaxed the best few at the charges that might be stable, with further starts where a carrier might settle on one atom. PBE0, whose gap is wider, relaxed HSE06's lowest states again. Charged cells have Kumagai and Oba's correction (Phys. Rev. B 89, 195205), by our own code, with the static permittivity. Band edges are the perfect crystal's in the same functional, a hybrid's from a coarse mesh plus r²SCAN's change to a fine one, and they aren't shifted to the measured gap. As a check of the size, r²SCAN's lowest structures were relaxed again in the large cell. There is no spin–orbit coupling, dispersion term or vibrational energy. Each run's spin is collinear and fixed. Open shells with no net spin were tried only on dangling bonds in a covalent crystal, or where some moments had turned over by themselves. Holes on separate anions were mostly tried only with parallel spins, so their net spin is undecided.", "known_error": "Against 60 measured levels of pairs, most of them in Si and none a deep one in an oxide, this method's HSE06 missed by 0.09 eV on average and by at most 0.42, so close levels or spins may be in the wrong order, and 14 of the 60 came out metastable or at or beyond a band's edge. Against 18 measured binding energies HSE06 missed by 0.21 eV on average and by at most 0.74, nearly always binding too strongly. Other functionals' values weren't checked against measurements. Levels in wide-gap oxides and nitrides are probably less sure, since they move with the share of exact exchange. The large cell moved about 95% of r²SCAN's levels and bindings by 0.09 eV or less, though it tends to move a layered host's further. Searching 61 defects again, with three times the random moves, found a lower state in HSE06 for 5 of them, by 0.2 to 0.5 eV, and at 7 of 183 stable charges.", "definitions": "The two parts are nearest neighbours of their kinds of site, and an interstitial lies beside its partner or on an atom beside it. A binding energy is the separate parts' energy less the pair's, so it's positive where they attract. At a fixed charge the parts share it in the cheapest way that their counted states allow, which may leave a hole (h⁺) or an electron (e⁻) to the crystal. At a given Fermi level each has its own stable charge, and electrons come and go at that level. A neutral defect is the lowest of its neutral state and its charged ones with their carriers given to the crystal, at the band's edge or self-trapped. Each charge has the lowest sites, shape and spin that were found for it, so a level may join states on unlike sites. Levels are thermodynamic. Stable charges, structures and unlabelled values are HSE06's. A level at or just beyond an edge is of a localised state, and may lie inside the real gap, above all where HSE06's is too narrow. Another functional's values are for the same charges, from its own valence band, and may lie outside its own gap. They're left out where no such state was obtained in it, or its lowest isn't counted. A state isn't counted if a carrier has over 30% of its weight spread on the far half of the atoms, so shallow, hydrogen-like levels are missing, and such a donor or acceptor shows as charged across the gap. Nor is one in which the host breaks down at an extreme charge, by joining its anions with more holes than the parts bring or by further atoms leaving their sites, though most that have a milder charge's shape do count, as do most pairs with v_O at +2. Such states weren't searched in full. A state's energy is its cell's less the perfect cell's, with its electrons exchanged at the valence band's top and no reservoir for its atoms. Its nearest atoms are in Å from its middle. An atom's moment is the spin in its share of the cell, which can be a neighbour's dangling bond's. A small v is a vacancy.", "notes_with_values_in_HSE06_unless_they_name_another_method": ["Some of these results are doubtful; see the notes after them."], "band_gap_eV": {"HSE06": 5.6, "PBE0": 6.32, "r2SCAN": 4.88}, "binding_energies": {"at_fixed_charge": [{"reaction": "H_i(+1) + N_i(+1) → H_i–N_i(+2)", "binding_eV": {"HSE06": -0.26, "PBE0": -0.28, "r2SCAN": -0.26, "r2SCAN_in_the_large_cell": -0.27}}, {"reaction": "H_i(+1) + N_i(0) → H_i–N_i(+1)", "binding_eV": {"HSE06": 1.54, "PBE0": 1.54, "r2SCAN": 1.54, "r2SCAN_in_the_large_cell": 1.53}}, {"reaction": "H_i(+1) + N_i(-1) → H_i–N_i(0)", "binding_eV": {"HSE06": 2.34, "PBE0": 2.35, "r2SCAN": 2.3, "r2SCAN_in_the_large_cell": 2.29}}, {"reaction": "H_i(-1) + N_i(-1) → H_i–N_i(-2)", "binding_eV": {"HSE06": -0.03, "PBE0": -0.02, "r2SCAN": 0.0, "r2SCAN_in_the_large_cell": 0.05}}, {"reaction": "H_i(-1) + N_i(-3) → H_i–N_i(-4)", "binding_eV": {"HSE06": -0.79, "PBE0": -0.79, "r2SCAN": -0.79, "r2SCAN_in_the_large_cell": -0.62}}], "by_fermi_level_in_HSE06": [{"fermi_level": "the valence band's top", "reaction": "H_i(+1) + N_i(+3) + 2 e⁻ → H_i–N_i(+2)", "binding_eV": {"HSE06": -0.88}}, {"fermi_level": "mid-gap", "reaction": "H_i(+1) + N_i(-1) → H_i–N_i(0)", "binding_eV": {"HSE06": 2.34}}, {"fermi_level": "the conduction band's bottom", "reaction": "H_i(-1) + N_i(-3) → H_i–N_i(-4)", "binding_eV": {"HSE06": -0.79}}], "between_neutral_defects_in_HSE06": {"binding_eV": {"HSE06": 3.71}, "with_their_carriers_in_the_crystal": []}}, "stable_charges_in_HSE06": [2, 1, 0, -2, -4], "charge_transition_levels": [{"transition": "(+2/+1)", "above_valence_band_eV": {"HSE06": 0.43, "PBE0": 0.79, "r2SCAN": -0.09, "r2SCAN_in_the_large_cell": -0.09}, "below_conduction_band_in_HSE06_eV": 5.17}, {"transition": "(+1/0)", "above_valence_band_eV": {"HSE06": 1.91, "PBE0": 2.28, "r2SCAN": 1.37, "r2SCAN_in_the_large_cell": 1.38}, "below_conduction_band_in_HSE06_eV": 3.69}, {"transition": "(0/-2)", "above_valence_band_eV": {"HSE06": 4.42, "PBE0": 4.8, "r2SCAN": 3.77, "r2SCAN_in_the_large_cell": 3.74}, "below_conduction_band_in_HSE06_eV": 1.18}, {"transition": "(-2/-4)", "above_valence_band_eV": {"HSE06": 5.4, "PBE0": 5.78, "r2SCAN": 4.79, "r2SCAN_in_the_large_cell": 4.75}, "below_conduction_band_in_HSE06_eV": 0.2}], "levels_of_metastable_charges_between": [{"transition": "(0/-1)", "above_valence_band_eV": {"HSE06": 5.46, "r2SCAN": 4.68}, "below_conduction_band_in_HSE06_eV": 0.14}, {"transition": "(-1/-2)", "above_valence_band_eV": {"HSE06": 3.38, "r2SCAN": 2.86}, "below_conduction_band_in_HSE06_eV": 2.22}, {"transition": "(-3/-4)", "above_valence_band_eV": {"HSE06": 4.53, "r2SCAN": 4.05}, "below_conduction_band_in_HSE06_eV": 1.06}], "parts_alone": {"H_i": {"stable_charges_in_HSE06": [1, -1], "charge_transition_levels": [{"transition": "(+1/-1)", "above_valence_band_eV": {"HSE06": 3.23, "PBE0": 3.61, "r2SCAN": 2.62, "r2SCAN_in_the_large_cell": 2.62}, "below_conduction_band_in_HSE06_eV": 2.37}], "levels_of_metastable_charges_between": [{"transition": "(+1/0)", "above_valence_band_eV": {"HSE06": 4.07, "r2SCAN": 3.36}, "below_conduction_band_in_HSE06_eV": 1.53}, {"transition": "(0/-1)", "above_valence_band_eV": {"HSE06": 2.39, "r2SCAN": 1.87}, "below_conduction_band_in_HSE06_eV": 3.2}]}, "N_i": {"stable_charges_in_HSE06": [3, 2, 1, 0, -1, -3], "charge_transition_levels": [{"transition": "(+3/+2)", "above_valence_band_eV": {"HSE06": 0.1, "PBE0": 0.47, "r2SCAN": -0.53, "r2SCAN_in_the_large_cell": -0.49}, "below_conduction_band_in_HSE06_eV": 5.5}, {"transition": "(+2/+1)", "above_valence_band_eV": {"HSE06": 0.52, "PBE0": 0.89, "r2SCAN": -0.03, "r2SCAN_in_the_large_cell": -0.04}, "below_conduction_band_in_HSE06_eV": 5.08}, {"transition": "(+1/0)", "above_valence_band_eV": {"HSE06": 2.23, "PBE0": 2.6, "r2SCAN": 1.7, "r2SCAN_in_the_large_cell": 1.7}, "below_conduction_band_in_HSE06_eV": 3.37}, {"transition": "(0/-1)", "above_valence_band_eV": {"HSE06": 2.71, "PBE0": 3.09, "r2SCAN": 2.13, "r2SCAN_in_the_large_cell": 2.14}, "below_conduction_band_in_HSE06_eV": 2.89}, {"transition": "(-1/-3)", "above_valence_band_eV": {"HSE06": 5.01, "PBE0": 5.4, "r2SCAN": 4.4, "r2SCAN_in_the_large_cell": 4.42}, "below_conduction_band_in_HSE06_eV": 0.58}], "levels_of_metastable_charges_between": [{"transition": "(-2/-3)", "above_valence_band_eV": {"HSE06": 4.2, "r2SCAN": 3.72}, "below_conduction_band_in_HSE06_eV": 1.39}]}}, "states": [{"method": "HSE06", "charge": 4, "stable_for_fermi_levels_eV": null, "net_spin_μB": 0, "structure": "One H lies between the sites, with 1 N at 1.02 Å. One N lies 0.81 Å from a 4-fold site of N, with 1 N at 1.11 Å. Those two atoms are 2.37 Å apart. Of the host's other atoms, these have drawn together: Al–Al from 3.07 to 2.54 Å, Al–Al from 3.07 to 2.54 Å and N–Al from 3.08 to 1.97 Å. Of the host's other atoms, these have drawn apart: Al–N from 1.89 to 2.56 Å, Al–N from 1.90 to 3.00 Å and Al–N from 1.89 to 2.55 Å.", "energy_eV": {"HSE06": -397.464}, "of_which_Kumagai_Oba_correction_eV": 3.384}, {"method": "HSE06", "charge": 3, "stable_for_fermi_levels_eV": null, "net_spin_μB": 1, "structure": "One H lies between the sites, with 1 N at 1.02 Å. One N lies 0.64 Å from a 4-fold site of N, with 1 N at 1.17 Å and 1 Al at 1.94 Å. Those two atoms are 2.11 Å apart. Of the host's other atoms, these have drawn together: Al–Al from 3.07 to 2.56 Å, Al–Al from 3.07 to 2.56 Å and N–Al from 3.08 to 2.03 Å. Of the host's other atoms, these have drawn apart: Al–N from 1.89 to 2.77 Å and Al–N from 1.90 to 3.03 Å. Its largest moments, in μB, are 0.55 on N and 0.27 on N.", "energy_eV": {"HSE06": -397.754}, "of_which_Kumagai_Oba_correction_eV": 1.954}, {"method": "HSE06", "charge": 2, "stable_for_fermi_levels_eV": [0.0, 0.43], "net_spin_μB": 0, "structure": "One H lies between the sites, with 1 N at 1.03 Å. One N lies 0.71 Å from a 4-fold site of N, with 1 H at 1.03 Å, 1 N at 1.24 Å and 1 Al at 1.92 Å. Those two atoms are 1.03 Å apart. Of the host's other atoms, these have drawn together: Al–N from 3.08 to 2.18 Å. Of the host's other atoms, these have drawn apart: Al–N from 1.90 to 2.91 Å and Al–N from 1.89 to 2.76 Å.", "energy_eV": {"HSE06": -397.814}, "of_which_Kumagai_Oba_correction_eV": 0.91, "nearest_atoms": ["N 0.49 0.04 0.16", "H -0.49 -0.04 -0.16", "N 0.70 1.14 0.68", "Al 0.81 -1.58 1.13", "N -2.32 0.65 0.45", "N -0.82 -2.13 0.45", "Al -1.04 1.81 1.15", "Al -2.37 0.65 -1.47", "Al 0.76 0.62 -2.18", "Al -0.82 -2.11 -1.48", "Al -2.35 -1.17 1.06", "N -0.82 1.56 -2.08", "N 0.75 -1.22 -2.10"], "next_state_found": {"method": "HSE06", "higher_by_eV": {"HSE06": 0.18}, "net_spin_μB": 0, "structure": "One H lies between the sites, with 1 N at 1.03 Å. One N lies 0.96 Å from a 4-fold site of N, with 1 H at 1.03 Å, 1 N at 1.25 Å and 1 Al at 1.86 Å. Those two atoms are 1.03 Å apart. Of the host's other atoms, these have drawn together: Al–N from 3.08 to 2.16 Å. Of the host's other atoms, these have drawn apart: Al–N from 1.90 to 2.98 Å."}}, {"method": "HSE06", "charge": 1, "stable_for_fermi_levels_eV": [0.43, 1.91], "net_spin_μB": 1, "structure": "One H lies between the sites, with 1 N at 1.03 Å. One N lies 0.71 Å from a 4-fold site of N, with 1 H at 1.03 Å, 1 N at 1.34 Å and 2 Al at 1.90 to 1.93 Å. Those two atoms are 1.03 Å apart. Of the host's other atoms, these have drawn apart: Al–N from 1.90 to 2.72 Å and N–Al from 1.89 to 2.65 Å. Its largest moments, in μB, are 0.63 on N and 0.17 on N.", "energy_eV": {"HSE06": -397.386}, "of_which_Kumagai_Oba_correction_eV": 0.267, "nearest_atoms": ["H -0.51 0.07 -0.06", "N 0.51 -0.07 0.06", "N 0.67 -1.14 0.85", "Al 0.73 1.50 1.12", "Al 0.72 -0.52 -1.80", "N -2.36 -0.61 0.51", "N -0.88 2.18 0.48", "Al -1.04 -1.73 1.25", "Al -2.40 -0.61 -1.42", "Al -2.40 1.21 1.10", "Al -0.86 2.15 -1.44", "N -0.85 -1.50 -2.03", "N 0.70 1.31 -2.12"], "next_state_found": {"method": "HSE06", "higher_by_eV": {"HSE06": 0.05}, "net_spin_μB": 1, "structure": "One H lies between the sites, with 1 N at 1.02 Å. One N lies 0.71 Å from a 4-fold site of N, with 1 H at 1.02 Å, 1 N at 1.33 Å and 2 Al at 1.91 Å. Those two atoms are 1.02 Å apart. Of the host's other atoms, these have drawn apart: N–Al from 1.89 to 2.64 Å and N–Al from 1.89 to 2.66 Å. Its largest moments, in μB, are 0.66 on N and 0.17 on N."}}, {"method": "HSE06", "charge": 0, "stable_for_fermi_levels_eV": [1.91, 4.42], "net_spin_μB": 0, "structure": "One H lies between the sites, with 1 N at 1.02 Å. One N lies 0.84 Å from a 4-fold site of N, with 1 H at 1.02 Å, 1 N at 1.44 Å and 2 Al at 1.82 to 1.87 Å. Those two atoms are 1.02 Å apart. Of the host's other atoms, these have drawn apart: Al–N from 1.90 to 2.98 Å.", "energy_eV": {"HSE06": -395.478}, "of_which_Kumagai_Oba_correction_eV": 0, "nearest_atoms": ["H -0.50 0.07 -0.05", "N 0.50 -0.07 0.05", "N 0.66 -0.82 1.28", "Al 0.69 -0.56 -1.69", "Al 0.69 1.28 1.33", "N -2.39 -0.62 0.69", "N -0.90 2.14 0.69", "Al -0.97 -1.64 1.44", "Al -2.42 -0.62 -1.24", "Al -0.87 2.12 -1.24", "N 0.66 1.31 -2.00", "N -0.91 -1.53 -1.91", "Al -2.43 1.20 1.28"], "next_state_found": {"method": "HSE06", "higher_by_eV": {"HSE06": 0.17}, "net_spin_μB": 0, "structure": "One H lies between the sites, with 1 N at 1.01 Å. One N lies 0.86 Å from a 4-fold site of N, with 1 H at 1.01 Å, 1 N at 1.44 Å and 2 Al at 1.78 to 1.90 Å. Those two atoms are 1.01 Å apart. Of the host's other atoms, these have drawn apart: N–Al from 1.89 to 2.92 Å."}}, {"method": "HSE06", "charge": -1, "stable_for_fermi_levels_eV": null, "net_spin_μB": 1, "structure": "One N lies between the sites, with 4 Al at 1.76 to 1.94 Å and 1 N at 2.00 Å. One H lies between the sites, with 1 N at 1.01 Å. Those two atoms are 2.81 Å apart. Of the host's other atoms, these have drawn apart: Al–N from 1.89 to 3.16 Å. Its largest moments, in μB, are 0.57 on N, 0.17 on N and 0.11 on N.", "energy_eV": {"HSE06": -390.02}, "of_which_Kumagai_Oba_correction_eV": 0.143}, {"method": "HSE06", "charge": -2, "stable_for_fermi_levels_eV": [4.42, 5.4], "net_spin_μB": 0, "structure": "One H lies between the sites, with 3 Al at 1.76 to 1.88 Å. One N lies 0.85 Å from a 4-fold site of N, with 1 N at 1.52 Å and 3 Al at 1.79 to 1.89 Å. Those two atoms are 2.41 Å apart. Of the host's other atoms, these have drawn apart: Al–N from 1.89 to 2.85 Å.", "energy_eV": {"HSE06": -386.641}, "of_which_Kumagai_Oba_correction_eV": 0.667, "nearest_atoms": ["N -0.64 0.81 -0.63", "H 0.64 -0.81 0.63", "N -1.40 -0.51 -0.63", "Al -0.68 -1.90 0.24", "Al 0.93 0.89 0.24", "Al -2.34 0.92 0.12", "Al 2.22 -1.72 0.18", "Al -0.78 0.02 -2.34", "N 2.46 0.05 -0.48", "N 0.82 -2.83 -0.48", "N -0.77 -1.86 2.16", "N 0.85 0.94 2.16", "N 2.36 -1.80 2.10", "N 0.90 2.76 -0.38", "Al -0.72 -0.02 2.63"], "next_state_found": {"method": "HSE06", "higher_by_eV": {"HSE06": 0.07}, "net_spin_μB": 0, "structure": "One H lies between the sites, with 3 Al at 1.78 to 1.83 Å. One N lies 0.92 Å from a 4-fold site of N, with 1 N at 1.49 Å and 4 Al at 1.75 to 2.14 Å. Those two atoms are 2.54 Å apart. Of the host's other atoms, these have drawn apart: N–Al from 1.89 to 2.90 Å."}}, {"method": "HSE06", "charge": -3, "stable_for_fermi_levels_eV": null, "net_spin_μB": 1, "structure": "One N lies between the sites, with 4 Al at 1.79 to 2.30 Å and 1 N at 2.10 Å. One H lies between the sites, with 3 Al at 1.78 to 1.85 Å. Those two atoms are 2.50 Å apart. Of the host's other atoms, these have drawn together: Al–N from 3.08 to 1.96 Å. Of the host's other atoms, these have drawn apart: Al–N from 1.90 to 3.00 Å. Its largest moments, in μB, are 0.41 on N and 0.41 on N.", "energy_eV": {"HSE06": -380.384}, "of_which_Kumagai_Oba_correction_eV": 1.562}, {"method": "HSE06", "charge": -4, "stable_for_fermi_levels_eV": [5.4, 5.6], "net_spin_μB": 0, "structure": "One N lies between the sites, with 5 Al at 1.80 to 2.02 Å. One H lies between the sites, with 3 Al at 1.77 to 1.88 Å. Those two atoms are 2.59 Å apart. Of the host's other atoms, these have drawn together: Al–N from 3.08 to 1.89 Å. Of the host's other atoms, these have drawn apart: Al–N from 1.90 to 3.04 Å.", "energy_eV": {"HSE06": -375.849}, "of_which_Kumagai_Oba_correction_eV": 2.854, "nearest_atoms": ["N 0.69 1.08 0.18", "H -0.69 -1.08 -0.18", "Al 0.58 -0.23 -1.06", "Al -0.80 -2.80 -0.82", "Al -2.27 -0.32 -0.86", "Al -0.67 0.64 1.54", "Al 2.06 0.66 1.55", "Al 2.06 2.22 -0.73", "Al -0.68 2.26 -0.73", "N -2.40 -0.23 1.06", "N 0.80 -2.09 -1.58", "N -0.85 -3.05 1.08", "N -0.99 0.68 -1.74", "N 0.72 -0.53 1.97", "N -2.43 -2.10 -1.52", "N -0.96 2.57 1.16", "N 2.36 2.57 1.16", "N 2.34 0.56 -1.66", "Al -2.35 -2.02 1.62"], "next_state_found": {"method": "HSE06", "higher_by_eV": {"HSE06": 0.03}, "net_spin_μB": 0, "structure": "One N lies between the sites, with 5 Al at 1.80 to 2.01 Å. One H lies between the sites, with 3 Al at 1.75 to 1.88 Å. Those two atoms are 2.57 Å apart. Of the host's other atoms, these have drawn together: Al–N from 3.08 to 1.88 Å. Of the host's other atoms, these have drawn apart: Al–N from 1.90 to 3.05 Å."}}], "search": {"charges_tried": [-6, -5, -4, -3, -2, -1, 0, 1, 2, 3, 4, 5, 6], "r2SCAN_relaxations_in_the_small_cell": 846, "r2SCAN_relaxations_in_the_main_cell": 109, "HSE06_relaxations": 44}, "host_crystal": {"lattice": "relaxed in r²SCAN", "primitive_cell_Å": ["3.1066 0.0000 0.0000", "-1.5533 2.6904 0.0000", "0.0000 0.0000 4.9785"], "atoms_Å": ["Al 0.0000 1.7936 0.0010", "Al 1.5533 0.8968 2.4902", "N 0.0000 1.7936 1.9008", "N 1.5533 0.8968 4.3900"], "static_permittivity_in_r2SCAN_xx_yy_zz": [7.7, 7.7, 9.1], "supercells": {"small": {"atoms": 72, "nearest_image_Å": 9.6}, "main": {"atoms": 160, "nearest_image_Å": 12.4, "matrix": [[-4, 0, 0], [1, -2, 2], [2, 5, 0]], "k_point": [0.188, 0.145, 0.25]}, "large": {"atoms": 320, "nearest_image_Å": 15.9}}}, "notes_on_the_results": {"notes_with_values_in_HSE06_unless_they_name_another_method": ["H_i–N_i(-4) has a charge correction of 2.9 eV, so its energy is less sure."]}, "run_times": ["search of many r²SCAN relaxations, four at a time, in the small cell, 18 runs (73 to 74 atoms): 514 to 963 s each on 16 vCPUs (AMD EPYC).", "r²SCAN relaxation, in the main cell, 110 runs: 26 to 237 s each on 8 vCPUs (AMD EPYC, Intel Xeon).", "HSE06 band edges, in the primitive cell (4 atoms): 8 s on 32 vCPUs (AMD EPYC).", "r²SCAN band edges, in the primitive cell, 2 runs (4 atoms): 6 to 10 s each on 32 vCPUs (AMD EPYC).", "HSE06 relaxation, in the main cell, 45 runs: 5 to 20 s each on one H100.", "r²SCAN relaxation, in the large cell: 29 s on 32 vCPUs (AMD EPYC).", "r²SCAN relaxation, in the large cell, 6 runs: 5 to 9 s each on one H100.", "PBE0 relaxation, in the main cell, 7 runs: 4 to 9 s each on one H100.", "PBE0 band edges, in the primitive cell (4 atoms): 9 s on 32 vCPUs (AMD EPYC)."]}